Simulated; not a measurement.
{"formula": "Pb3V4O3F19", "space_group": "Cc", "property": "magnetic ground state among collinear orders", "method": {"name": "r²SCAN+U (U = 1 eV on V)", "program": "dft", "known_error": "On oxides and halides with a U in our tests, it told rightly whether a magnet has a net moment or is an antiferromagnet in 158 of 184, missed measured ordered moments by 0.3 μB on average, and gave an order to 10 of 11 that really have none. Its competing phases and elements may have used any of our builds. Put on one zero, their energies agreed within 0.13 meV per atom in nine of ten, but about one magnetic run in fifty ended in another state."}, "notes": ["The moments are spins alone, and a site's is that within a sphere whose radius is about 0.4 of its atom's shortest bond.", "A label such as V4 counts that element's sites, in the structure's order.", "The values with spin–orbit coupling rest on a further run, with no atom moved and the spins started along c. All the others leave it out.", "This is the lowest state found from ten collinear starts.", "In our tests on five chlorides and bromides, the gap in r²SCAN with a U was up to 1.5 eV too narrow. We have tested no fluoride, whose gap may be several eV too narrow.", "A U can give moments to a compound with one d electron that really has none, as it does the metal SrVO₃, and VO₂, whose ions really pair.", "With a U, an order of the d orbitals can distort a crystal far more than it really does."], "caution": "Some of these results are doubtful; see the notes after them.", "values": {"magnetic_order": "ferromagnetic", "kind_of_order_is_decided_in_this_method": false, "net_moment_μB_per_formula_unit": 1.0, "magnetisation_T": 0.029, "site_moments_μB": {"V4": 0.77}, "with_spin_orbit": {"sizes_of_spin_moments_μB": {"V": {"from": 0.0, "to": 0.77}}, "net_spin_moment_μB_per_formula_unit": 1.0}, "without_it_on_the_same_k_points": {"sizes_of_spin_moments_μB": {"V": {"from": 0.0, "to": 0.77}}, "net_spin_moment_μB_per_formula_unit": 1.0}}, "structure": {"cell": {"a": 10.189, "b": 17.669, "c": 8.97, "beta": 90.79}, "sites": [["Pb", "4a", 0, 0.037, 0], ["Pb", "4a", 0.0759, 0.2686, 0.0163], ["Pb", "4a", 0.1941, 0.3079, 0.5105], ["V", "4a", 0.1951, 0.4643, 0.169], ["V", "4a", 0.2387, 0.1172, 0.6732], ["V", "4a", 0.3456, 0.1494, 0.1768], ["V", "4a", 0.4269, 0.3329, 0.8905], ["O", "4a", 0.0915, 0.4937, 0.7625], ["O", "4a", 0.3348, 0.0764, 0.2712], ["O", "4a", 0.3558, 0.0854, 0.7654], ["F", "4a", 0.0173, 0.0998, 0.283], ["F", "4a", 0.0742, 0.1786, 0.5186], ["F", "4a", 0.0984, 0.0689, 0.763], ["F", "4a", 0.0992, 0.419, 0.0256], ["F", "4a", 0.1889, 0.201, 0.7742], ["F", "4a", 0.1985, 0.3705, 0.2596], ["F", "4a", 0.2025, 0.1366, 0.0494], ["F", "4a", 0.2147, 0.0485, 0.5277], ["F", "4a", 0.2439, 0.457, 0.5438], ["F", "4a", 0.2451, 0.2196, 0.2695], ["F", "4a", 0.2796, 0.3439, 0.7692], ["F", "4a", 0.3322, 0.182, 0.5488], ["F", "4a", 0.3403, 0.2677, 0.0111], ["F", "4a", 0.3502, 0.4823, 0.2692], ["F", "4a", 0.3679, 0.4125, 0.0135], ["F", "4a", 0.4258, 0.3335, 0.4831], ["F", "4a", 0.4585, 0.1264, 0.0323], ["F", "4a", 0.4869, 0.1977, 0.2667], ["F", "4a", 0.4866, 0.2523, 0.7767]], "relaxed_in": "r²SCAN+U (U = 1 eV on V)", "starting_structure": "a calculated one from the Materials Project"}, "ground_state": {"method": "r²SCAN+U", "program": "dft", "energy_above_hull_meV_per_atom": 0}, "notes_on_the_results": {"notes": ["The crystal's relaxation began in space group P31c with 58 atoms in the primitive cell, and didn't keep that symmetry.", "The magnetic order is undecided, since the lowest states are too close to rank with confidence. One of them has opposed spins and no net moment, and the values are for another. The spins lie 7.4 Å or more apart and hardly couple, so they would be paramagnetic at all but the lowest temperatures.", "The electrons with a U may settle in several states, and this is the lowest that a search found in this cell. The orbitals with a U have less symmetry than the starting structure, and the atoms were free to follow."]}}